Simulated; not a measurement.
{"formula": "SrSn2Se4", "space_group": "Fdd2", "property": "relaxed structure and ground state", "method": {"name": "PBEsol", "program": "dft", "in_general": "The crystal is relaxed with density functional theory in a plane-wave PAW code, using PBEsol, a GGA functional, with spin. DFT starts from a learned potential's guess (PET-MAD or PET-OMat) where that lies near the starting structure, and from the starting structure too where the guess goes far. A few collinear magnetic orders are tried wherever a moment survives, and the relaxation keeps the starting symmetry unless such an order lowers it. All this is at 0 K, for perfectly ordered crystals, without zero-point energy, spin–orbit coupling, a Hubbard U or long-range dispersion forces."}, "structure": {"cell": {"a": 20.862, "b": 21.022, "c": 14.794}, "sites": [["Sr", "8a", 0, 0, 0], ["Sr", "8a", 0, 0, 0.4778], ["Sr", "16b", 0.0032, 0.2464, 0.9901], ["Sn", "16b", 0.0589, 0.1265, 0.1959], ["Sn", "16b", 0.0873, 0.3781, 0.2667], ["Sn", "16b", 0.107, 0.3734, 0.7709], ["Sn", "16b", 0.1118, 0.1243, 0.7504], ["Se", "16b", 0.0386, 0.3741, 0.591], ["Se", "16b", 0.0239, 0.1216, 0.8697], ["Se", "16b", 0.0149, 0.1279, 0.3561], ["Se", "16b", 0.0285, 0.3761, 0.0772], ["Se", "16b", 0.1096, 0.224, 0.6511], ["Se", "16b", 0.1093, 0.0255, 0.6492], ["Se", "16b", 0.1186, 0.2248, 0.1412], ["Se", "16b", 0.119, 0.0284, 0.1406]], "relaxed_in": "PBEsol", "starting_structure": "a measured one from the Crystallography Open Database", "before_relaxation": {"space_group": "Fdd2", "cell": {"a": 21.892, "b": 21.893, "c": 13.547}, "sites": [["Sr", "8a", 0, 0, 0], ["Sr", "8a", 0, 0, 0.4948], ["Sr", "16b", 0.0018, 0.2473, 0.9958], ["Sn", "16b", 0.0683, 0.1254, 0.2067], ["Sn", "16b", 0.0741, 0.3748, 0.2785], ["Sn", "16b", 0.1127, 0.3761, 0.7489], ["Sn", "16b", 0.114, 0.1246, 0.7488], ["Se", "16b", 0.0317, 0.3755, 0.6107], ["Se", "16b", 0.0337, 0.1231, 0.8794], ["Se", "16b", 0.0359, 0.127, 0.3844], ["Se", "16b", 0.0369, 0.3743, 0.0979], ["Se", "16b", 0.1205, 0.2153, 0.6332], ["Se", "16b", 0.121, 0.0355, 0.6299], ["Se", "16b", 0.1222, 0.2156, 0.1301], ["Se", "16b", 0.1227, 0.034, 0.1329]]}}, "values": {"volume_Å3_per_atom": 28.97, "density_g_per_cm3": 5.25, "formation_energy_eV_per_atom": -0.821, "band_gap_eV": 1.09, "least_direct_gap_eV": 1.13, "magnetic_order": "none"}, "measured": ["The calculation began from the structure of COD 4000406 (Assoud et al., Chemistry of Materials, 2004, doi:10.1021/cm0499242)."], "notes_on_the_results": {"notes": ["Relaxed SrSn₂Se₄: space group Fdd2, 56 atoms in the primitive cell, 28.97 Å³ per atom, 5.25 g/cm³", "Neighbours: Sr1 and Sr3 have 8 Se at 3.06 to 3.41 Å [distorted SrSe₈ triangular dodecahedron]. Sr2 has 8 Se at 3.05 to 3.45 Å. Sn1 and Sn4 have 4 Se at 2.54 to 2.56 Å [SnSe₄ tetrahedron, angles 101 to 119°]. Sn2 and Sn3 have 4 Se at 2.78 to 3.06 Å [SnSe₄, with angles of 85 to 136°; more Se from 3.58 Å]. Se1, Se4, Se5, Se7 and Se8 have 2 Sn (1 at 2.54 to 2.56 and 1 at 2.89 to 3.06 Å) and 2 Sr at 3.05 to 3.41 Å. Se2 and Se3 have 2 Sn at 2.54 to 2.84 Å (85 to 103° apart) and 2 Sr at 3.20 to 3.32 Å. Se6 has 2 Sn at 2.56 and 2.89 Å (79° apart) and 2 Sr at 3.23 and 3.45 Å. The shortest Sn–Sn distance is 3.42 Å and Sr–Sn 3.90 Å.", "DFT ends in this structure both from the starting structure and from a learned potential's guess.", "Formation energy: −0.821 eV per atom, from fcc Sr (space group Fm-3m), white Sn (space group I4_1/amd; PBEsol puts this form 26 meV per atom lower than grey Sn) and trigonal Se (space group P3_121).", "Magnetism: no moments survive from a start with parallel spins.", "Band gap (PBEsol): 1.09 eV, indirect, from a point near k = (0.35, 0, 0.31) to a point near k = (0, 0, 0.4). At their nearest, the two edges' k-points lie 0.11 Å⁻¹ apart. The least direct gap is 1.13 eV, at a point near k = (0.18, 0, 0.37). Here k is in the reciprocal axes of the conventional cell."]}, "run_times": {"this_calculation": ["The learned potential PET-MAD, first guess at the structure, which DFT may not use (56 atoms): 29 s on 4 vCPUs (AMD EPYC).", "PBEsol single point, 3 runs (56 atoms): from 96 s (3×3×3 k-mesh) to 2.3 min (2×2×2 k-mesh, spin-polarised) on 16 vCPUs, summing to 6.1 min.", "PBEsol relaxation, 3 runs (56 atoms, 2×2×2 k-mesh): from 30 s (2 steps) to 86 s (12 steps) on 16 vCPUs, summing to 3.3 min.", "PBEsol single point with band energies, 4 runs (56 atoms, 2×2×2 k-mesh): from 1.8 min (bands at 14 k-points) to 5.7 min (bands at 30 k-points) on 16 vCPUs (Intel Xeon), summing to 13 min.", "Together these used 6.1 vCPU-hours."]}}